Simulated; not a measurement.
{"formula": "ScZrRuRh", "space_group": "P4mm", "property": "Bader charges", "method": {"name": "r²SCAN, with Bader's analysis of the density", "program": "our DFT code", "known_error": "In our tests on over 100 crystals, our DFT code's and VASP's mean charges of an element differed by 0.01 e in the median, and by about 0.3 e at most, in perchlorates, where our DFT code's match a calculation with all the electrons."}, "notes": ["A Bader charge is not an oxidation state: in a salt it's usually smaller, and in an alloy it also counts how the atoms share the space.", "Our own script averages the atoms' charges, and gives any maximum of the density on a bond between two like atoms of a non-metal or metalloid to those atoms.", "Electrons between the atoms, as in an electride, count as an atom's unless the density has a maximum there."], "values": {"mean_charges_e": {"Sc": 1.56, "Zr": 1.59, "Ru": -1.6, "Rh": -1.54}, "mean_basin_volumes_Å3": {"Sc": 10.2, "Zr": 12.9, "Ru": 22.4, "Rh": 22.4}}, "structure": {"cell": {"a": 3.249, "c": 6.443}, "sites": [["Sc", "1a", 0, 0, 0], ["Zr", "1a", 0, 0, 0.4931], ["Ru", "1b", 0.5, 0.5, 0.2512], ["Rh", "1b", 0.5, 0.5, 0.7463]], "relaxed_in": "r²SCAN", "starting_structure": "a calculated one from the Alexandria database"}, "ground_state": {"method": "r²SCAN", "program": "our DFT code", "energy_above_hull_meV_per_atom": 29, "magnetic_order": "none"}, "run_times": {"this_property": ["Our DFT code, r²SCAN single point with Bader charges (4 atoms, 3,150 k-points): 24 s on 4 vCPUs (AMD EPYC)."]}}